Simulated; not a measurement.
{"formula": "YbAuSb", "space_group": "P6_3mc", "property": "orbital make-up of the electronic states", "method": {"name": "r²SCAN, with Löwdin's projections of the states", "program": "our DFT code", "known_error": "In our tests on 61 crystals, our DFT code and VASP agreed within 0.05 eV on a centre and 1 point on a share nine times in ten, but another choice of orbitals often changes a share by 10 to 60% of itself, and typically moves a centre by 0.1 eV, or by 0.3 for an early metal's d and 0.7 for a metal's p."}, "notes": ["Our DFT code projects the states on free atoms' orbitals, made orthogonal by Löwdin's method, and our own script averages over energy, so counts and shares are approximate.", "A shell's centre is the mean energy of the middle 80% of its filled states, over all its element's atoms, and its marks are the means around their 10% and 90% points. Its count includes its share of the bonds, so a formally empty shell has one too.", "Energies are from the Fermi level, and states are counted down to −12 eV, or −17 for Yb 5d, Sb 5s and Sb 5p. A shell may have gaps between its marks, so its centre is a mean and needn't be a level. Weight in a distant band can pull a mark far out, and the centre too.", "Densities of states are of both spins, and are converged to about 5%, except beside narrow peaks and in dips. Those at the Fermi level are averaged over about 0.1 eV, so beside a steep edge they take in its tail.", "The rest of the states lies in shells that aren't named, such as most elements' outer s, or in no orbital, as between the atoms. Most metals' empty p shells aren't projected on, so their neighbours' counts and shares take in part of that weight.", "The d shell of Yb is wide enough to take in part of the neighbours' states, so its weight in the filled states and at the Fermi level can be too high.", "These states are calculated without spin–orbit coupling, which would split Au 5d, Sb 5p and Yb 4f.", "The remaining notes are on the crystal's structure and ground state.", "A real form can lie above another if it is made at high pressure or temperature. DFT can also misrank two forms, as r²SCAN puts rutile above anatase, and hcp Co above bcc.", "r²SCAN binds trivalent Yb too weakly, by about 0.6 eV for each Yb atom beyond its usual error, and divalent YbCl₂ by 0.4, in our tests against measurement."], "caution": "The crystal's structure or ground state is in some doubt; see the notes after the results.", "values": {"filled_shells": {"Yb 5d": {"electrons_per_atom": 1.9, "centre_eV": null, "lower_mark_eV": null, "upper_mark_eV": -1.5}, "Yb 4f": {"electrons_per_atom": 13.8, "centre_eV": -0.52, "lower_mark_eV": -0.6, "upper_mark_eV": -0.5}, "Au 5d": {"electrons_per_atom": 9.6, "centre_eV": -5.72, "lower_mark_eV": -6.6, "upper_mark_eV": -4.2}, "Sb 5s": {"electrons_per_atom": 1.4, "centre_eV": -10.57, "lower_mark_eV": -11.5, "upper_mark_eV": -5.2}, "Sb 5p": {"electrons_per_atom": 3.7, "centre_eV": -3.91, "lower_mark_eV": -6.8, "upper_mark_eV": -1.7}}, "states_at_the_fermi_level_per_eV_per_atom": 0.15, "mean_states_per_eV_per_atom_in_ranges_from_the_fermi_level": {"−1.5 to 0 eV": 3.17, "−0.3 to 0 eV": 0.12, "0 to 0.3 eV": 0.29, "0 to 1.5 eV": 0.52}, "shares_at_the_fermi_level_percent": {"Yb 5d": 30, "Yb 4f": 20, "Sb 5p": 20, "Au 5d": 8, "Sb 5s": 3, "the rest": 19}, "states_at_the_fermi_level_per_eV_per_atom_of_its_element": {"Yb 5d": 0.13, "Yb 4f": 0.087, "Au 5d": 0.035, "Sb 5s": 0.013, "Sb 5p": 0.087}}, "structure": {"cell": {"a": 4.67, "c": 7.652}, "sites": [["Yb", "2a", 0, 0, 0], ["Au", "2b", "1/3", "2/3", 0.1857], ["Sb", "2b", "1/3", "2/3", 0.7774]], "relaxed_in": "r²SCAN", "starting_structure": "a measured one from the Crystallography Open Database"}, "ground_state": {"method": "r²SCAN", "program": "our DFT code", "energy_above_hull_meV_per_atom": 21, "magnetic_order": "none"}, "notes_on_the_results": {"notes": ["Part of Yb 5d lies far down, among the s bands, which pull its lower mark down to −10.9 eV, and can pull its centre too, which comes out at −4.80 eV, so neither is given as a value.", "Within 1.5 eV of the Fermi level the density of states, per eV and atom and averaged over about 0.1 eV, is highest (21.53) at −0.50 eV. It stays above half of that from −0.62 to −0.43 eV. Within 1.5 eV of the Fermi level it is lowest (0.031) at −0.85 eV.", "The remaining notes are on the crystal's structure and ground state.", "The crystal lies 21 meV per atom above another structure of this formula, one from OQMD in space group F-43m.", "r²SCAN puts ytterbium's filled 4f states too high, which often closes a gap. In that functional the crystal's electrons nearly fill whole bands, so the real one may well be a semiconductor.", "Spin–orbit coupling takes the ground state's density of states at the Fermi level from 0.15 to 0.25 per eV per atom."]}, "run_times": {"this_property": ["Our DFT code, r²SCAN single point with density of states (6 atoms, 405 k-points, 2,304-point k-mesh for the density of states): 59 s on 4 vCPUs (AMD EPYC)."]}}